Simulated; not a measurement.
{"formula": "WMn2B4", "space_group": "Immm", "property": "electric field gradients and quadrupole couplings", "method": {"name": "r²SCAN", "program": "dft", "known_error": "In our tests on 74 crystals, none a known magnet or with a U, 83 quadrupole couplings lay typically 10% from the measured ones, but small ones can be far off, and in four salts with nearly degenerate d orbitals Fe's Mössbauer splittings were mostly 1.6 to 3 times too large."}, "notes": ["The gradients are for atoms at rest. Vzz is the tensor's principal value of largest size. A coupling is the size of eQVzz/h, for the isotope's tabulated quadrupole moment Q (Stone, IAEA, INDC(NDS)-0833, 2021). A site's number counts its element's sites in the structure's order.", "Spin–orbit coupling is left out, which can move the gradients at and beside W. In our tests it moved some heavy elements' by next to nothing, and Bi's in Bi₂Se₃ by over half.", "We haven't compared a gradient at W with measurement, so the known error doesn't cover it.", "The gradients are those of the magnetic state, whose order, uneven filling of the orbitals or slight distortion can give a site a gradient or an asymmetry that the structure's symmetry forbids. Where it makes a site's atoms differ, the largest is given. An NQR line leaves out the hyperfine field of that order, which would split it.", "The remaining notes are on the crystal's structure and ground state.", "r²SCAN can give a metal moments that are too large, or that the real one lacks, and can choose the wrong order."], "caution": "Some of these results are doubtful; see the notes after them.", "structure": {"cell": {"a": 3.008, "b": 3.087, "c": 12.868}, "sites": [["W", "2a", 0, 0, 0], ["Mn", "4j", 0.5, 0, 0.1866], ["B", "4i", 0, 0, 0.4287], ["B", "4j", 0.5, 0, 0.3539]], "relaxed_in": "r²SCAN", "starting_structure": "a calculated one from the Materials Project"}, "values": {"sites": {"W": {"Vzz_1e21_V_per_m2": 9.64, "asymmetry": 0.14}, "Mn": {"Vzz_1e21_V_per_m2": -1.65, "asymmetry": 0.28, "isotope": "55Mn", "quadrupole_coupling_size_MHz": 13.2, "highest_NQR_line_MHz": 3.89}, "B1": {"Vzz_1e21_V_per_m2": 0.11, "asymmetry": 0.99, "isotope": "11B", "quadrupole_coupling_size_MHz": 0.11, "highest_NQR_line_MHz": 0.063}, "B2": {"Vzz_1e21_V_per_m2": -0.14, "asymmetry": 0.28, "Vzz_axis": "along a", "isotope": "11B", "quadrupole_coupling_size_MHz": 0.137, "highest_NQR_line_MHz": 0.069}}}, "ground_state": {"method": "r²SCAN", "program": "dft", "energy_above_hull_meV_per_atom": 37, "magnetic_order": "ferromagnetic"}, "notes_on_the_results": {"notes": ["By Löwdin's projections, B1's p orbital along the axis of Vzz holds 0.86 electrons, and the two across it 0.91 each on average; B2's p orbital along the axis of Vzz holds 0.87 electrons, and the two across it 0.93 each on average. These counts move charge from anions to cations, so they compare only between sites with like neighbours, and to about 0.03 electron. In our tests an imbalance of under 0.2 electron followed the gradient poorly.", "At W and Mn, a coarser mesh of k-points may change the gradient by up to a quarter, or by 0.04 × 10²¹ V/m² where it is small.", "Where the asymmetry is near 1, Vzz's sign and axis say little."]}, "run_times": {"this_property": ["r²SCAN single point with electric field gradients, 2 runs (7 atoms, spin-polarised): 24 s (3,087 k-points) and 42 s (6,561 k-points) on 16 vCPUs (AMD EPYC).", "r²SCAN single point (7 atoms, 1,536 k-points, spin-polarised): 19 s on 16 vCPUs (AMD EPYC).", "Together these used 23 vCPU-minutes."]}}